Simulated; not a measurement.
{"formula": "LiZnGe", "space_group": "P-6m2", "property": "orbital make-up of the electronic states", "method": {"name": "r²SCAN, with Löwdin's projections of the states", "program": "our DFT code", "known_error": "In our tests on 61 crystals, our DFT code and VASP agreed within 0.05 eV on a centre and 1 point on a share nine times in ten, but another choice of orbitals often changes a share by 10 to 60% of itself, and typically moves a centre by 0.1 eV, or by 0.3 for an early metal's d and 0.7 for a metal's p."}, "notes": ["Our DFT code projects the states on free atoms' orbitals, made orthogonal by Löwdin's method, and our own script averages over energy, so counts and shares are approximate.", "A shell's centre is the mean energy of the middle 80% of its filled states, over all its element's atoms, and its marks are the means around their 10% and 90% points. Its count includes its share of the bonds, so a formally empty shell has one too.", "In our tests against measurement (in arXiv:1505.05245 and arXiv:2007.11150), r²SCAN put the d states of Zn and Cd 1.6 to 3.2 eV too high.", "Energies are from the Fermi level, and states are counted down to −17 eV. A shell may have gaps between its marks, so its centre is a mean and needn't be a level. Weight in a distant band can pull a mark far out, and the centre too.", "Densities of states are of both spins, and are converged to about 5%, except beside narrow peaks and in dips. Those at the Fermi level are averaged over about 0.1 eV, so beside a steep edge they take in its tail.", "The rest of the states lies in shells that aren't named, such as most elements' outer s, or in no orbital, as between the atoms. Most metals' empty p shells aren't projected on, so their neighbours' counts and shares take in part of that weight."], "values": {"filled_shells": {"Zn 3d": {"electrons_per_atom": 10.0, "centre_eV": -7.48, "lower_mark_eV": -7.8, "upper_mark_eV": -7.2}, "Ge 4s": {"electrons_per_atom": 1.6, "centre_eV": -8.54, "lower_mark_eV": -10.4, "upper_mark_eV": -3.5}, "Ge 4p": {"electrons_per_atom": 3.9, "centre_eV": -2.66, "lower_mark_eV": -6.1, "upper_mark_eV": -0.6}}, "states_at_the_fermi_level_per_eV_per_atom": 0.16, "mean_states_per_eV_per_atom_in_ranges_from_the_fermi_level": {"−1.5 to 0 eV": 0.32, "−0.3 to 0 eV": 0.2, "0 to 0.3 eV": 0.13, "0 to 1.5 eV": 0.1}, "shares_at_the_fermi_level_percent": {"Ge 4p": 81, "Zn 3d": 2, "Ge 4s": 2, "the rest": 16}, "states_at_the_fermi_level_per_eV_per_atom_of_its_element": {"Zn 3d": 0.009, "Ge 4s": 0.009, "Ge 4p": 0.37}}, "structure": {"cell": {"a": 4.23, "c": 9.344}, "sites": [["Li", "1a", 0, 0, 0], ["Li", "2g", 0, 0, 0.3334], ["Zn", "1d", "1/3", "2/3", 0.5], ["Zn", "2i", "2/3", "1/3", 0.2065], ["Ge", "1f", "2/3", "1/3", 0.5], ["Ge", "2h", "1/3", "2/3", 0.1356]], "relaxed_in": "r²SCAN", "starting_structure": "a measured one from the Crystallography Open Database"}, "ground_state": {"method": "r²SCAN", "program": "our DFT code", "energy_above_hull_meV_per_atom": 0, "magnetic_order": "none"}, "notes_on_the_results": {"notes": ["Within 1.5 eV of the Fermi level the density of states, per eV and atom and averaged over about 0.1 eV, is highest (0.42) at −0.65 eV. Within 1.5 eV of the Fermi level it is lowest (0.050) at +1.00 eV."]}, "run_times": {"this_property": ["Our DFT code, r²SCAN single point with density of states (9 atoms, 400 k-points, 2,268-point k-mesh for the density of states): 47 s on 4 vCPUs (AMD EPYC)."]}}